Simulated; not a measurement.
{"formula": "Ca2P2S6", "space_group": "P2_1/c", "property": "point defect", "of": {"defect": "Cl on S's site", "site": ["S", "4e", 0.0797, 0.1937, 0.9324]}, "method": {"name": "r²SCAN supercell at one k-point, searched from several starting structures in PBEsol, corrected for its size, and set against HSE06's band edges", "program": "VASP 6.6.1, with our DFT code for the band edges and the permittivity, and pydefect 0.10.1 for the correction", "known_error": "Twenty donors' levels were 0.15 eV from measured ones on average, but the seven deeper than 0.1 eV were 0.4 off and the worst 1.4, and localised holes were up to 0.8 eV too deep; formation energies were 0.5 eV off for Schottky and Frenkel pairs, nearly all in halides, and a like calculation of neutral oxygen vacancies was 0.8 eV off."}, "notes": ["The remaining notes are on the crystal's structure and ground state.", "The gap in r²SCAN is typically 20 to 30% too narrow, by our tests."], "caution": "Some of these results are doubtful; see the notes after them.", "structure": {"cell": {"a": 6.575, "b": 7.316, "c": 11.135, "beta": 124.07}, "sites": [["Ca", "4e", 0.2134, 0.1193, 0.2525], ["P", "4e", 0.1351, 0.6087, 0.0659], ["S", "4e", 0.0797, 0.1937, 0.9324], ["S", "4e", 0.2748, 0.6933, 0.9531], ["S", "4e", 0.3832, 0.0067, 0.7592]], "relaxed_in": "r²SCAN", "starting_structure": "a calculated one from the Materials Project"}, "values": {"host_band_gap_eV": 4.22, "stable_charges": [1, 0, -1], "further_charges_may_be_stable": true, "transition_levels": [{"charges": "+1/0", "above_valence_band_eV": null, "below_conduction_band_eV": null}, {"charges": "0/-1", "above_valence_band_eV": 2.24, "below_conduction_band_eV": 1.98, "kind": "hole localised at the defect"}], "formation_energy_with_fermi_level_at_valence_band_top_eV": {"+1": -0.51, "0": 1.42, "-1": 3.66}, "formation_energy_with_fermi_level_in_mid_gap_eV": 1.42, "growth_for_these_energies": {"favours_the_defect": "most", "chemical_potentials_from_elements_at_0_K_eV": {"Cl": -1.51, "S": -0.32}, "in_equilibrium_with": ["solid CaCl₂ from the Materials Project", "solid PS (structure by analogy)"]}, "unpaired_electrons": {"+1": 0, "0": 1, "-1": 0}}, "ground_state": {"method": "r²SCAN", "program": "our DFT code", "energy_above_hull_meV_per_atom": 0, "magnetic_order": "none"}, "notes_on_the_results": {"notes": ["Charges from +1 to −3 were calculated, in a supercell of 60 atoms whose images lie 9.8 Å apart. There, at one mean-value k-point, away from Γ, VASP relaxed 17 defect structures with PBEsol, and then, with r²SCAN, the best at each charge that the defect held. A relaxation stops, often at its first step in the second functional, once it is predicted to gain under 4 meV more in the first or 8 meV in the second, and that gain is counted. One that runs out of steps may have up to 50 meV left. The size correction (after Kumagai and Oba) uses a static permittivity of 8.8 to 11.6 by axis. Of three sites it is on the one that is lowest at a charge of +1, by 0.01 and 0.04 eV in PBEsol. Its other charges were started only there, and on another site its levels may differ.", "Aligned by the mean electrostatic potential, HSE06's valence-band top lies 0.41 eV below r²SCAN's, and its conduction-band bottom 0.27 eV above r²SCAN's, whose gap is 3.54 eV with the supercell's settings. Unless it is said below, a deep level stays put while those edges move, so its depth changes by that edge's shift.", "The level (+1/0) isn't settled, since if the localised hole comes out too deep, it comes out too near the valence band. The crossing (+1/−1) doesn't depend on that, and lies 2.08 eV above the valence-band top. At the level (0/−1) the hole is localised on and around one P (one with 1 P and 2 S neighbours). Its energy is taken from the orbital that it empties, in the distorted cell with that orbital filled, since r²SCAN would spread it out, and moves with the valence-band top from r²SCAN to HSE06. In our tests holes that spread this far over their neighbours came out 0.2 to 0.3 eV too deep in a cell of the usual size.", "At a charge of +1, it has 1 P at 2.16 Å, where S had 1 P at 2.03 Å. At a charge of −1, it has 3 Ca at 2.72 to 3.01 Å, 1 P at 3.01 Å and 2 S at 3.11 to 3.27 Å, where S had 1 P at 2.03 Å and 2 Ca at 2.94 to 3.20 Å, and lies 0.8 Å off the site. At a charge of −3, it has 3 Ca at 2.73 to 3.03 Å, 1 P at 2.99 Å and 2 S at 3.09 to 3.24 Å, where S had 1 P at 2.03 Å and 2 Ca at 2.96 to 3.20 Å, and lies 0.9 Å off the site, and one S atom has moved 1.4 Å towards the defect's site. At a charge of 0 the defect has the localised hole. 37% of its orbital is on one P, with 18% on one Cl and 26% in all on two S nearby. The P's 2 bonds to S, of 2.04 to 2.10 Å, shorten by between 0.04 and 0.08 Å, and its bond to P, of 2.22 Å, shortens by 0.02 Å. The P moves 0.32 Å relative to those neighbours. Of the atoms that hold it, one Cl and one S close from 4.84 to 4.15 Å.", "The following capture's numbers are only for information, and aren't settled, since the carrier is loosely trapped, and in GaN such a one's emission came out 0.8 eV too low. At a charge of 0 the defect can capture an electron from the conduction-band bottom, which frees 1.98 eV. The atoms then move, by 5.9 amu^½ Å in mass-weighted distance, and give 0.93 eV to phonons, so the emission peaks at 1.05 eV. Of that relaxation, 0.18 eV is the correction for the cell's size, mostly for the ions' polarisation beyond it. The motion and its forces are only those within the cell. By the forces that set off that motion, the phonons' mean energy is 32 meV, and so the Huang–Rhys factor is 29. That makes the band 0.41 eV wide at half its height in the cold, and 0.55 eV at 300 K. The two states' parabolas cross 0.30 eV up, which is the classical barrier to capture without light. Any error in HSE06's gap passes into these energies.", "At a charge of −3, but for the move of the conduction-band bottom to HSE06's, electrons are bound hardly more deeply than in the perfect crystal, if at all, and may lie on the host. So that charge isn't counted. By this method a hole also traps itself in the perfect crystal, by 0.23 eV, so no more than the rest of its depth binds it to the defect. Whether a charge more negative than −1 is stable isn't known, since that turns on an energy that this method can't give.", "These numbers aren't settled, and are only for information. With the Fermi level at the valence-band top, the formation energy came out at 7.85 eV at a charge of −2 and 11.13 eV at −3. Counted from the valence-band top, the runs put the level (+1/0) at 1.92 eV and the level (−1/−3) at 3.73 eV.", "Cl₂ is taken as no richer than at 1000 K and 1 bar, and all else is at 0 K. With the Fermi level less than 0.51 eV above the valence-band top, or less than 0.57 eV below the conduction-band bottom, its energy is below zero, so it would form until it had pushed the Fermi level back.", "The charge 0 is stable by only 0.16 eV, which is within this method's error, so it may not be stable at all. Only the nearest neighbours are listed, so longer bonds may be left out. HSE06 often makes so wide a gap too narrow, by a few tenths of an eV or, in the widest, by over 2 eV, so levels may lie further from one edge or both than is given, and one just inside the true gap may be missed. The edges' error also passes into the formation energies of charged states, and of those with a shallow or localised carrier."]}, "run_times": {"this_property": ["Our DFT code, r²SCAN single point (20 atoms, 24 k-points): 10 s on 4 vCPUs (AMD EPYC).", "Our DFT code, HSE06 single point with band energies (20 atoms, 12 k-points, bands at 3 k-points): 85 s on 16 vCPUs (AMD EPYC).", "Our DFT code, r²SCAN single point with band energies (20 atoms, 54 k-points, bands at 4 k-points): 8 s on 16 vCPUs (AMD EPYC).", "Our DFT code, r²SCAN DFPT Γ-point phonons, permittivity and Born charges with their ground state (20 atoms, 24 k-points, further k-points of its own for the field's response): 45 s on 16 vCPUs (AMD EPYC).", "pydefect, finite-size charge corrections, 45 runs: 2 to 3 s each on 4 vCPUs (Intel Xeon), summing to 91 s.", "Its runs, timed or not, include those on the perfect crystal, and any on an element, but not those behind its hull of competing phases."]}}